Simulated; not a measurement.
{"formula": "Ti5NbRh6", "space_group": "Immm", "property": "optical response and colour of a metal", "method": {"name": "r²SCAN", "program": "dft", "known_error": "In our tests on 21 metals, its reflectance near 633 nm missed the measured one by 4 percentage points in the median, but by 19 to 28 in copper, TiN and AuAl₂, and in an earlier test by 38 in VN."}, "notes": ["The spectrum is that of independent particles, without local fields or spin–orbit coupling. The free electrons' damping isn't calculated, but taken as 0.1 eV. The transitions between bands are smeared by 0.1 eV, and their lifetimes, which would smooth peaks and dips, are left out.", "A reflectance is a flat surface's at normal incidence, and the colour is that of its mirror reflection in daylight. They and ε are means over polarisations. The film is free-standing and has that mean ε, and the sunlight is AM1.5G. The sphere is far smaller than the wavelength, and a value for a range is a mean over photon energy. The dip is the lowest clear local minimum from 390 to 750 nm, and its place is only rough.", "The lowest plasmon is taken as the first energy at which ε₁ rises through zero with an ε₂ under 2, or under 5 if that zero is sharp. The strongest peak of energy loss can lie far higher. Over 8 eV ε₁ often grazes zero, so the plasmon can be many eV wide, and another zero could have counted. Its energy hasn't been tested against measurement."], "structure": {"cell": {"a": 4.201, "b": 6.953, "c": 12.177}, "sites": [["Ti", "2a", 0, 0, 0], ["Ti", "4i", 0, 0, 0.3573], ["Ti", "4j", 0.5, 0, 0.1861], ["Nb", "2d", 0.5, 0, 0.5], ["Rh", "4h", 0, 0.2884, 0.5], ["Rh", "8l", 0, 0.2245, 0.1683]], "relaxed_in": "r²SCAN", "starting_structure": "a calculated one from the Alexandria database"}, "values": {"unscreened_plasma_energy_of_free_electrons_eV": 3.46, "least_unscreened_plasma_energy_over_polarisations_eV": 3.24, "polarisation_of_plasmon_and_onset": "none, as they are those of the mean ε", "lowest_plasmon_eV": 11.38, "interband_onset_eV": null, "reflectance_percent": {"450 nm": 51, "550 nm": 55, "633 nm": 59, "650 nm": 60}, "permittivity_at_633_nm": {"ε1": -1.2, "ε2": 27}, "dip_in_reflectance": {"wavelength_nm": 470, "reflectance_percent": 51}, "interband_ε2": {"0.5 eV": 55, "0.75 eV": 38, "1 eV": 58, "1.25 eV": 51, "1.5 eV": 39, "2 eV": 26, "3 eV": 23, "5 eV": 12}, "plasmonic_quality_−ε1/ε2_at_633_nm": 0.05, "colour_CIELAB": {"L*": 79, "a*": 3, "b*": 4, "C*": 5}, "sunlight_absorbed_by_an_opaque_piece_percent": 39, "daylight_through_a_10_nm_film_percent": 19, "width_of_hyperbolic_range_eV": 0.0, "absorption_of_a_small_sphere_in_water_um2_per_um3": {"400 to 700 nm": 11, "700 to 1350 nm": 3.3}, "mean_interband_ε2_from_800_to_2500_nm": 48}, "ground_state": {"method": "r²SCAN", "program": "dft", "energy_above_hull_meV_per_atom": 0, "magnetic_order": "none"}, "notes_on_the_results": {"notes": ["The free electrons' plasma energy is 3.46 eV (3.6 along a, 3.5 along b and 3.2 along c). The mean ε₁ first rises through zero at 0.63 eV, but with an ε₂ of 45 that is too damped to count as a plasmon. The lowest zero that is sharp, or has little loss, is the plasmon at 11.38 eV.", "Up to 8 eV, the mean ε₂ of the transitions between bands has a local peak of 58 at 1.1 eV. It is already over 1 at 0.3 eV, the lowest energy that is looked at, so no onset is given. A clear window, in which it stays under 1 just above the plasmon, is looked for only where the plasmon lies under 5 eV.", "At 633 nm, by axis, ε is −4.9 + 27i along a, 2.2 + 27i along b and −1.0 + 28i along c. Depending on the polarisation, it reflects 62% along a, 57% along b and 59% along c, a contrast of 5 points.", "The absorption of a small sphere of it in water has no strong, clear peak between 0.5 and 5 eV, but rises to 38 μm² per μm³ by 5 eV. The sphere's plasmon needs ε₁ near −3.5 and a small ε₂.", "From 1.25 eV to 2.33 eV, ε₁ is negative for one polarisation and positive for another, and that is the widest of several such stretches. But to count as hyperbolic it has to be larger in size than ε₂ in both, and no such range is 0.05 eV wide. Within that stretch it comes nearest at 1.68 eV, where ε is −8.8 + 33i along a, 6.8 + 28i along b and −3.8 + 37i along c."]}, "run_times": {"this_property": ["r²SCAN single point with independent-particle optics (12 atoms, 320 k-points, 160-point k-mesh for the optics, 204 bands, k·p interpolation between the k-points): 6.7 min on 4 vCPUs (AMD EPYC)."]}}